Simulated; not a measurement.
{"step": "Ta(N(CH3)2)* → Ta* + N(CH3)2*", "face": "ε-TaN(10-11)", "about": "Part of a network of reactions for the thermal atomic layer deposition of TaN on itself. The slab was cut from the crystal at rev-vdW-DF2's lattice (a = 5.210, c = 2.913 Å), and is 9.2 Å thick, with its lowest 58% of atoms held and N outermost. In rev-vdW-DF2 it had the lowest surface energy of 12 endings with the film's own formula, of 4 low-index faces that aren't polar, each in its smallest cell. In rev-vdW-DF2's tests of this slab with Cl, CO and an adatom, a finer k-mesh than the energies' moved an energy of adsorption by up to 0.02 eV (0.7%), a wider cell (where the site was the same) by 0.006 eV (0.3%), and more held layers by 0.03 eV (1.1%), where the percentages are of those energies' mean size. Vibrations are taken on a rigid slab, so by the reduced mass the stretch of a bond to one of its N, other than H's, can be a quarter or more too low. The film is taken to be this form of the crystal, though it may grow in another, or be amorphous.", "method": "Plane-wave PAW DFT in our DFT code. rev-vdW-DF2 made the structures and vibrations, from starts that learned potentials proposed, and r²SCAN+rVV10, optB88-vdW and RPBE are single points on those structures. optB88-vdW is close kin to rev-vdW-DF2, so their agreement shows little, and RPBE has no dispersion, so it binds large fragments too weakly. A star marks what is adsorbed. Each fragment is alone in its cell on a clean face, where a film that grows is crowded and rough. Energies are electronic, with no zero-point energy unless they say so. The slab is Ta48N48, with its lowest 56 atoms held, in a cell of 1.12 nm² by 27.5 Å, with a dipole correction. Its k-mesh is 2×2 shifted for structures and 3×3 shifted for energies, which are extrapolated from a Gaussian smearing of 0.2 eV. Each energy had a search for lower electronic states. rev-vdW-DF2's also tested for a magnet, and the other methods have spin only where it found one. Wavenumbers are with the slab held still, so by the reduced mass the stretch of a bond to one of its atoms is too low, by up to about half where that atom is much the lighter. Reactants and products are each at their lowest found, and apart, from runs that aren't among those timed here. Atoms count as bonded within 1.22 times the sum of their covalent radii plus 0.1 Å, and hollows of different stacking aren't told apart.", "search": "The learned potential PET-MAD began 18 scans and 40 guesses with the bonds half made, and refined the lowest, which it also tried at 24 other places. Another learned potential climbed from 32 copies of the lowest tops. DFT tried 3 of the lowest paths, and a lower one may exist. Moves between sites and conformers are taken to be faster than the step. One calculator jumped between all these structures, which is the likely cause of any warning on its trajectory's energy.", "known_errors": ["Against 15 barriers of small molecules on Ru, Rh, Ir and NiAl, derived from measurements (three are those of functionals that match molecular beams, one of them RPBE), the mean absolute error was 0.41 eV (46% of the mean size) in rev-vdW-DF2, 0.50 (55%) in r²SCAN+rVV10, 0.35 (39%) in optB88-vdW and 0.16 (18%) in RPBE. On average rev-vdW-DF2 put the 7 from the gas 0.56 eV (77%) too low, the 5 splittings on the surface 0.29 eV (31%) too low and the 3 recombinations 0.28 eV (22%) too high. In rev-vdW-DF2, 29 differences between them of over 0.2 eV (0.87 on average) were 58% off, and 86% had the right sign. So rev-vdW-DF2 missed our pass mark (0.2 eV and 25%, with differences under 50% off and 85% right in sign). RPBE met it. Trends between faces are barely tested. No measured case had a halogen, a precursor or a large ligand, or was on Mo or a silicide.", "In all 26 whole reactions that were checked against tabulated enthalpies (of metal halides, carbonyls and RuO₄), all four methods put the way from the gaseous precursor to the film too far uphill, by a mean 1.6 to 1.9 eV a molecule (47% to 57% of the mean size). Their spread doesn't show this error, and how it's shared among the steps is unknown.", "A random 162 steps were searched again on PET-MAD alone, about three times as hard and from another seed. In rev-vdW-DF2 its top was over 0.1 eV lower (about 14% of a typical barrier) in 24, and that much higher in 11. Only 10 of the lower ones were converged saddles that lead to the products, and those were at most 0.5 eV lower.", "As a test of the program alone, VASP made r²SCAN+rVV10 single points on the same structures for 1099 steps of smaller fragments without spin. Its barriers differed from our DFT code's by a mean 0.004 eV (0.6% of their mean size), and by at most 0.03."], "outcome": "The top is a saddle that was converged on DFT's forces, with a negative curvature along its mode. DFT relaxations from its two sides gave the structures before and after it. Those could stop at 0.05 eV/Å, so either may be a shelf and no true minimum.", "top_above_the_reactants_eV": {"rev-vdW-DF2": 1.01, "r²SCAN+rVV10": 1.11, "optB88-vdW": 0.98, "RPBE": 1.33, "range": "0.35 eV, 32% of their mean size (0.13 eV without RPBE)"}, "reaction_energy_eV": {"rev-vdW-DF2": 0.39, "r²SCAN+rVV10": 0.47, "optB88-vdW": 0.35, "RPBE": 0.77, "range": "0.42 eV, 85% of their mean size (0.12 eV without RPBE)", "signs": "agree"}, "rates": {"about": "By transition-state theory, at kT/h over the highest in free energy of the top and the two sides, with no tunnelling, diffusion or count of equivalent paths. Where two fragments meet, a constant is per site, and is to be multiplied by both coverages. The adsorbate's atoms vibrate harmonically on a rigid slab, with imaginary modes and those under 50 cm⁻¹ raised to that, which understates the entropy of what is loosely bound.", "°C": [200, 300, 400], "forward": {"rev-vdW-DF2_zero_point_change_to_the_top_eV": -0.01, "rev-vdW-DF2_prefactor_over_the_top_at_300_°C_per_s": "4.6e+11", "log10_rate_constant_per_s": {"rev-vdW-DF2": [1.0, 2.9, 4.2], "r²SCAN+rVV10": [0.0, 2.0, 3.5], "optB88-vdW": [1.4, 3.2, 4.4], "RPBE": [-2.4, 0.1, 1.8], "range": [3.8, 3.1, 2.6], "range_without_RPBE": [1.4, 1.2, 0.9]}}, "backward": {"rev-vdW-DF2_zero_point_change_to_the_top_eV": -0.02, "rev-vdW-DF2_prefactor_over_the_top_at_300_°C_per_s": "2.4e+12", "log10_rate_constant_per_s": {"rev-vdW-DF2": [6.0, 7.1, 7.9], "r²SCAN+rVV10": [5.8, 6.9, 7.8], "optB88-vdW": [5.9, 7.1, 7.9], "RPBE": [6.6, 7.6, 8.4], "range": [0.8, 0.7, 0.6], "range_without_RPBE": [0.2, 0.2, 0.1]}}}, "in_rev-vdW-DF2": {"apart": {"Ta(N(CH3)2)*": "Ta to 2 N and 4 Ta", "Ta*": "Ta to 2 N and 4 Ta", "N(CH3)2*": "N to 1 Ta"}, "along_the_path": {"before": {"eV_against_the_top_on_the_structures_mesh": -0.35, "parting_Ta1–N6_Å": 2.21, "bonded": "Ta to 2 N and 5 Ta; N to 1 Ta"}, "top": {"eV_against_the_top_on_the_structures_mesh": 0.0, "parting_Ta1–N6_Å": 3.0, "bonded": "Ta to 2 N and 5 Ta; N to 1 Ta"}, "after": {"eV_against_the_top_on_the_structures_mesh": -0.33, "parting_Ta1–N6_Å": 4.22, "bonded": "Ta to 2 N and 4 Ta; N to 1 Ta"}}, "at_the_top": {"bonds_to_the_slab_Å": {"Ta1–N(s)": [2.01, 2.03], "Ta1–Ta(s)": [2.61, 3.03, 3.12, 3.38, 3.6], "N6–Ta(s)": [2.13]}, "own_bonds_Å": {"C2–N6": 1.47, "N6–C7": 1.47}, "bader_charge_e": 0.42, "bader_charges_e": {"Ta1": 0.98, "C2": 0.3, "N6": -1.16, "C7": 0.31}, "work_function_eV": {"clean": 4.28, "with_it": 3.66}, "d_band_centre_of_the_bonded_atoms_when_clean_eV": 0.92, "largest_move_of_a_slab_atom_Å": 0.26, "wavenumbers_cm-1": "102i 74 81 110 125 180 198 230 257 268 298 494 905 1019 1071 1102 1112 1197 1375 1397 1411 1433 1437 1454 2840 2873 2895 2907 2922 3032", "structure_Å": "Ta1 0.00 0.00 0.89; C2 -3.30 0.75 2.22; H3 -4.29 1.20 2.40; H4 -3.44 -0.09 1.52; H5 -2.92 0.35 3.18; N6 -2.34 1.72 1.65; C7 -1.99 2.70 2.69; H8 -1.64 2.19 3.60; H9 -1.21 3.37 2.32; H10 -2.87 3.31 2.97; Ta(s) -1.31 -0.23 -1.36; Ta(s) 0.66 2.36 -0.89; Ta(s) 0.66 -2.83 -0.85; N(s) 0.73 0.32 -0.97; Ta(s) -2.42 2.33 -0.39; Ta(s) 2.80 -0.26 -0.46; N(s) -0.81 -1.71 0.21"}}, "run_times": ["a search for a fragment's poses with the learned potential PET-MAD (106 atoms): 1,191 s on 16 vCPUs (Intel Xeon).", "a search for a step's saddles with the learned potential PET-MAD (106 atoms): 956 s on 16 vCPUs (AMD EPYC).", "rev-vdW-DF2 search for a saddle and its ends in our DFT code, with the learned potential PET-MAD choosing the steps, 2 runs (106 atoms): 776 to 3,404 s each on 16 vCPUs (AMD EPYC, Intel Xeon).", "rev-vdW-DF2 relaxation of a slab in our DFT code (96 atoms): 72 s on 16 vCPUs (AMD EPYC).", "rev-vdW-DF2 single point on a slab in our DFT code, with a search for lower electronic states, 2 runs (96 atoms): 88 to 674 s each on 16 vCPUs (AMD EPYC, Intel Xeon).", "r²SCAN+rVV10 single point on a slab in our DFT code, with a search for lower electronic states, 2 runs (96 to 106 atoms): 280 to 485 s each on 16 vCPUs (AMD EPYC, Intel Xeon).", "optB88-vdW single point on a slab in our DFT code, with a search for lower electronic states, 2 runs (96 to 106 atoms): 103 to 127 s each on 16 vCPUs (AMD EPYC, Intel Xeon).", "RPBE single point on a slab in our DFT code, with a search for lower electronic states, 2 runs (96 to 106 atoms): 103 to 126 s each on 16 vCPUs (Intel Xeon).", "searches for saddles and their ends with a learned potential, and not DFT (106 atoms): 45 s on one shared H100.", "a run of our DFT code that needed more memory (106 atoms): 2,697 s on 16 vCPUs (Intel Xeon).", "rev-vdW-DF2 single point on a slab in our DFT code, with a search for lower electronic states (106 atoms): 1,063 s on 32 vCPUs (Intel Xeon).", "rev-vdW-DF2 force constants of an adsorbate by finite differences in our DFT code, 2 runs (106 atoms): 1,057 to 3,290 s each on 16 vCPUs (Intel Xeon)."]}